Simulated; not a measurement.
{"formula": "Y2ScZnO", "space_group": "P4/mmm", "property": "optical response and colour of a metal", "method": {"name": "r²SCAN", "program": "dft", "known_error": "In our tests on 21 metals, its reflectance near 633 nm missed the measured one by 4 percentage points in the median, but by 19 to 28 in copper, TiN and AuAl₂, and in an earlier test by 38 in VN."}, "notes": ["The spectrum is that of independent particles, without local fields or spin–orbit coupling. The free electrons' damping isn't calculated, but taken as 0.1 eV. The transitions between bands are smeared by 0.1 eV, and their lifetimes, which would smooth peaks and dips, are left out.", "A reflectance is a flat surface's at normal incidence, and the colour is that of its mirror reflection in daylight. They and ε are means over polarisations. The film is free-standing and has that mean ε, and the sunlight is AM1.5G. The sphere is far smaller than the wavelength, and a value for a range is a mean over photon energy.", "The lowest plasmon is taken as the first energy at which ε₁ rises through zero with an ε₂ under 2, or under 5 if that zero is sharp. The strongest peak of energy loss can lie far higher."], "values": {"unscreened_plasma_energy_of_free_electrons_eV": 3.1, "least_unscreened_plasma_energy_over_polarisations_eV": 2.96, "polarisation_of_plasmon_and_onset": "none, as they are those of the mean ε", "lowest_plasmon_eV": 4.78, "interband_onset_eV": null, "width_of_clear_window_above_plasmon_eV": 0.0, "reflectance_percent": {"450 nm": 51, "550 nm": 55, "633 nm": 54, "650 nm": 53}, "permittivity_at_633_nm": {"ε1": 2.2, "ε2": 22}, "interband_ε2": {"0.5 eV": 10, "0.75 eV": 12, "1 eV": 17, "1.25 eV": 22, "1.5 eV": 24, "2 eV": 22, "3 eV": 8.6, "5 eV": 5.0}, "colour_CIELAB": {"L*": 79, "a*": -4, "b*": 3, "C*": 6}, "sunlight_absorbed_by_an_opaque_piece_percent": 48, "daylight_through_a_10_nm_film_percent": 23, "width_of_hyperbolic_range_eV": 0.0, "absorption_of_a_small_sphere_in_water_um2_per_um3": {"400 to 700 nm": 20, "700 to 1350 nm": 4.4}, "mean_interband_ε2_from_800_to_2500_nm": 18}, "structure": {"cell": {"a": 4.707, "c": 4.386}, "sites": [["Y", "2e", 0, 0.5, 0.5], ["Sc", "1a", 0, 0, 0], ["Zn", "1c", 0.5, 0.5, 0], ["O", "1b", 0, 0, 0.5]], "relaxed_in": "r²SCAN", "starting_structure": "a calculated one from the Alexandria database"}, "ground_state": {"method": "r²SCAN", "program": "dft", "energy_above_hull_meV_per_atom": 56, "magnetic_order": "none"}, "notes_on_the_results": {"notes": ["The free electrons' plasma energy is 3.10 eV (3.2 across c and 3.0 along c). The mean ε₁ first rises through zero at 0.60 eV, but with an ε₂ of 15 that is too damped to count as a plasmon. The lowest zero that is sharp, or has little loss, is the plasmon at 4.78 eV. Along no principal axis does ε₁ rise through zero within 10% of 4.78 eV, so that plasmon, with any clear window above it, belongs to the mean ε alone.", "Up to 8 eV, the mean ε₂ of the transitions between bands has local peaks of 25 at 1.6 eV and 6.8 at 5.4 eV. It is already over 1 at 0.3 eV, the lowest energy that is looked at, so no onset is given. It is over 1 at the plasmon, so no clear window, in which it would stay under 1, opens there.", "At 633 nm, depending on the polarisation, it reflects 52% across c and 56% along c, a contrast of 4 points.", "Between 0.5 and 5 eV, a small sphere of it in water absorbs with its most prominent peak at 4.72 eV, where its cross-section for each volume is 78 μm² per μm³ and ε is −1.7 + 4.7i for the polarisation that absorbs most. The sphere's plasmon needs ε₁ near −3.5 and a small ε₂.", "From 4.03 eV to 5.75 eV, ε₁ is negative for one polarisation and positive for another, and that is the widest of several such stretches. But to count as hyperbolic it has to be larger in size than ε₂ in both, and no such range is 0.05 eV wide. Within that stretch it comes nearest at 4.69 eV, where ε is −1.9 + 5.0i across c and 1.5 + 3.8i along c."]}, "run_times": {"this_property": ["r²SCAN single point with independent-particle optics (5 atoms, 588 k-points, 294-point k-mesh for the optics, 71 bands, k·p interpolation between the k-points): 28 s on 4 vCPUs (AMD EPYC)."]}}